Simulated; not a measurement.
{"formula": "SrMnB2O5", "space_group": "Pbca", "property": "orbital make-up of the electronic states", "method": {"name": "r²SCAN+U (U = 1.7 eV on Mn), with Löwdin's projections of the states", "program": "our DFT code", "known_error": "In our tests on eleven compounds of Cr to Ni, VASP's U, which acts on other orbitals than our DFT code's, gave the d states 1 to 9 points more of the valence edge, in one made the lowest empty state another band's, and moved the d states' centre up by up to 0.4 eV and the anion's p down by up to 0.6 in the five where those were compared, while another choice of orbitals often changes a share by 10 to 60% of itself."}, "notes": ["Our DFT code projects the states on free atoms' orbitals, made orthogonal by Löwdin's method, and our own script averages over energy, so counts and shares are approximate.", "A shell's centre is the mean energy of the middle 80% of its filled states, over all its element's atoms, and its marks are the means around their 10% and 90% points. Its count includes its share of the bonds, so a formally empty shell has one too.", "What a shell has below the lowest energy that is counted, as in the 2s bands of N, O and F, is left out, so its count can be short.", "Energies are from the valence-band top, and states are counted down to −12 eV. A shell may have gaps between its marks, so its centre is a mean and needn't be a level. Weight in a distant band can pull a mark far out, and the centre too.", "The U lowers the filled states of the shell that it acts on and raises the empty ones, so these figures depend on its size.", "The shares of the highest filled and the lowest empty state are means over any states that are degenerate with them. Those within 0.3 eV can differ, since a flatter band nearby can outweigh that state.", "The empty d shell of Sr is projected on for the shares, and not for the counts.", "The d shell of Sr is wide enough to take in part of the neighbours' states, so its weight in the filled states can be too high.", "The remaining notes are on the crystal's structure and ground state.", "In our tests on oxides of divalent Mn or Ni, the gap in r²SCAN with a U was mostly too narrow, by up to 1.8 eV.", "r²SCAN+U can choose the wrong magnetic order, or give one to a crystal that really has none."], "caution": "Some of these results are doubtful; see the notes after them.", "values": {"filled_shells": {"Mn 3d": {"electrons_per_atom": 5.2, "centre_eV": -2.1, "lower_mark_eV": -4.7, "upper_mark_eV": -0.3}, "B 2p": {"electrons_per_atom": 1.1, "centre_eV": -5.67, "lower_mark_eV": -8.1, "upper_mark_eV": -3.4}, "O 2p": {"electrons_per_atom": 5.1, "centre_eV": -3.88, "lower_mark_eV": -7.0, "upper_mark_eV": -1.6}}, "shares_within_0.3_eV_of_the_valence_band_top_percent": {"Mn 3d": 56, "O 2p": 38, "B 2p": 2, "Sr 4d": 1, "the rest": 4}, "shares_within_0.3_eV_of_the_conduction_band_bottom_percent": {"Mn 3d": 4, "O 2p": 3, "Sr 4d": 3, "B 2p": 1, "the rest": 90}, "shares_of_the_highest_filled_state_percent": {"Mn 3d": 53, "O 2p": 42, "B 2p": 1, "Sr 4d": 1, "the rest": 4}, "shares_of_the_lowest_empty_state_percent": {"Mn 3d": 2, "Sr 4d": 2, "O 2p": 1, "B 2p": 1, "the rest": 94}}, "structure": {"cell": {"a": 5.62, "b": 12.585, "c": 11.649}, "sites": [["Sr", "8c", 0.1044, 0.0921, 0.1179], ["Mn", "8c", 0.1305, 0.2355, 0.8674], ["B", "8c", 0.1243, 0.5109, 0.8775], ["B", "8c", 0.1299, 0.1716, 0.6143], ["O", "8c", 0.0045, 0.726, 0.8072], ["O", "8c", 0.0995, 0.0615, 0.6052], ["O", "8c", 0.1177, 0.0902, 0.3366], ["O", "8c", 0.1733, 0.0647, 0.9035], ["O", "8c", 0.2093, 0.7226, 0.5456]], "relaxed_in": "r²SCAN+U (U = 1.7 eV on Mn)", "starting_structure": "a guess, made by putting other elements into another crystal's structure, and relaxing or resizing it with learned potentials"}, "ground_state": {"method": "r²SCAN+U", "program": "our DFT code", "energy_above_hull_meV_per_atom": 0, "magnetic_order": "antiferromagnetic"}, "notes_on_the_results": {"notes": ["The rest of the states lies in shells that aren't named, such as most elements' outer s, or in no orbital, as between the atoms. At the conduction-band bottom it is so large that the named shells are a poor description. Most metals' empty p shells aren't projected on, so their neighbours' counts and shares take in part of that weight."]}, "run_times": {"this_property": ["Our DFT code, r²SCAN+U single point with density of states, 2 runs (72 atoms, 45 k-points, 250-point k-mesh for the density of states, spin-polarised): 6.1 to 18 min each on 16 vCPUs.", "Of these, the runs added for the analysis of the shells (methods run: r²SCAN+U) used 4.7 vCPU-hours.", "Of these, the runs added for the analysis of the band edges (methods run: r²SCAN+U) used 98 vCPU-minutes.", "A calculation may also rest on runs that weren't added for it."]}}